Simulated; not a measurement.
{"formula": "Li2V2(PO4)3", "space_group": "P2_1/c", "property": "orbital make-up of the electronic states", "method": {"name": "r²SCAN+U (U = 1 eV on V), with Löwdin's projections of the states", "program": "our DFT code", "known_error": "In our tests on eleven compounds of Cr to Ni, VASP's U, which acts on other orbitals than our DFT code's, gave the d states 1 to 9 points more of the valence edge, in one made the lowest empty state another band's, and moved the d states' centre up by up to 0.4 eV and the anion's p down by up to 0.6 in the five where those were compared, while another choice of orbitals often changes a share by 10 to 60% of itself."}, "notes": ["Our DFT code projects the states on free atoms' orbitals, made orthogonal by Löwdin's method, and our own script averages over energy, so counts and shares are approximate.", "A shell's centre is the mean energy of the middle 80% of its filled states, over all its element's atoms, and its marks are the means around their 10% and 90% points. Its count includes its share of the bonds, so a formally empty shell has one too.", "What a shell has below the lowest energy that is counted, as in the 2s bands of N, O and F, is left out, so its count can be short.", "Energies are from the valence-band top, and states are counted down to −12 eV. A shell may have gaps between its marks, so its centre is a mean and needn't be a level. Weight in a distant band can pull a mark far out, and the centre too.", "The U lowers the filled states of the shell that it acts on and raises the empty ones, so these figures depend on its size.", "The shares of the highest filled and the lowest empty state are means over any states that are degenerate with them. Those within 0.3 eV can differ, since a flatter band nearby can outweigh that state.", "The rest of the states lies in shells that aren't named, such as most elements' outer s, or in no orbital, as between the atoms. Most metals' empty p shells aren't projected on, so their neighbours' counts and shares take in part of that weight.", "The remaining notes are on the crystal's structure and ground state.", "In our tests on oxides, the gap in r²SCAN with a U missed measured ones by 0.5 eV on average, and was about as often too wide as too narrow.", "r²SCAN+U can choose the wrong magnetic order, or give one to a crystal that really has none."], "caution": "The crystal's structure or ground state is in some doubt; see the notes after the results.", "structure": {"cell": {"a": 8.539, "b": 8.655, "c": 14.607, "beta": 125.42}, "sites": [["Li", "4e", 0.0312, 0.2187, 0.319], ["Li", "4e", 0.4048, 0.2263, 0.1875], ["V", "4e", 0.1436, 0.5345, 0.3891], ["V", "4e", 0.3685, 0.534, 0.1145], ["P", "4e", 0.0404, 0.1059, 0.6474], ["P", "4e", 0.2496, 0.6035, 0.6457], ["P", "4e", 0.4622, 0.2483, 1.0005], ["O", "4e", 0.0059, 0.2323, 0.1766], ["O", "4e", 0.0654, 0.5125, 0.2356], ["O", "4e", 0.0815, 0.5998, 0.6567], ["O", "4e", 0.1287, 0.5488, 0.9656], ["O", "4e", 0.1747, 0.5597, 0.5238], ["O", "4e", 0.2272, 0.1088, 0.6552], ["O", "4e", 0.2675, 0.1635, 0.9205], ["O", "4e", 0.3344, 0.735, 0.1737], ["O", "4e", 0.3748, 0.6301, 0.4372], ["O", "4e", 0.401, 0.0176, 0.2229], ["O", "4e", 0.4493, 0.1703, 0.5882], ["O", "4e", 0.4854, 0.1417, 0.4287]], "relaxed_in": "r²SCAN+U (U = 1 eV on V)", "starting_structure": "a calculated one from the Materials Project"}, "values": {"filled_shells": {"V 3d": {"electrons_per_atom": 3.0, "centre_eV": -3.34, "lower_mark_eV": -7.9, "upper_mark_eV": -0.1}, "P 3p": {"electrons_per_atom": 1.0, "centre_eV": -6.75, "lower_mark_eV": -7.9, "upper_mark_eV": -3.9}, "O 2p": {"electrons_per_atom": 5.0, "centre_eV": -4.51, "lower_mark_eV": -8.1, "upper_mark_eV": -2.1}}, "shares_within_0.3_eV_of_the_valence_band_top_percent": {"V 3d": 76, "O 2p": 21, "P 3p": 1, "the rest": 3}, "shares_within_0.3_eV_of_the_conduction_band_bottom_percent": {"V 3d": 74, "O 2p": 22, "P 3p": 1, "the rest": 3}, "shares_of_the_highest_filled_state_percent": {"V 3d": 72, "O 2p": 25, "P 3p": 1, "the rest": 2}, "shares_of_the_lowest_empty_state_percent": {"V 3d": 77, "O 2p": 18, "P 3p": 2, "the rest": 3}, "other_spins_edge_below_the_valence_band_top_eV": 1.59, "other_spins_edge_above_the_conduction_band_bottom_eV": 0.99, "top_and_bottom_have_opposite_spins": false}, "ground_state": {"method": "r²SCAN+U", "program": "our DFT code", "energy_above_hull_meV_per_atom": 13, "magnetic_order": "ferromagnetic", "kind_of_order_is_decided_in_this_method": false}, "notes_on_the_results": {"notes": ["The remaining notes are on the crystal's structure and ground state.", "The magnetic order is undecided, since the lowest states are too close to rank with confidence.", "The electrons with a U may settle in several states, and this is the lowest that a search found in this cell."]}, "run_times": {"this_property": ["Our DFT code, r²SCAN+U single point with density of states (76 atoms, 48 k-points, 245-point k-mesh for the density of states, spin-polarised): 7.1 min on 16 vCPUs (AMD EPYC)."]}}